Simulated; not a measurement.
{"formula": "CdGa4Sb4S", "space_group": "R3m", "property": "Pockels effect", "method": {"name": "r²SCAN perturbation theory for χ⁽²⁾, the Raman tensors and the Born charges, and r²SCAN+rVV10 finite displacements for the vibrations at Γ, in a clamped cell at 0 K and at low optical frequency", "program": "The DFT code, with our own scripts for combining those by Veithen, Gonze and Ghosez's formula", "known_error": "The error of these figures isn't known, since our tests against measurement counted no such run."}, "notes": ["If spin–orbit coupling, which this response leaves out, makes the real gap narrower than r²SCAN's is without it, the electrons' response is probably larger, and if it closes or inverts the gap these values don't hold.", "The remaining notes are on the crystal's structure and ground state.", "The ground state's two gaps alone don't show whether spin–orbit coupling has inverted the bands.", "With spin–orbit coupling a gap in r²SCAN+rVV10 is usually too narrow, unless the bands are inverted, so it needn't be nearer the real one than the gap without."], "caution": "Some of these results are doubtful; see the notes after them.", "values": {"largest_r_pm_per_V": null, "largest_n3r_pm_per_V": null, "largest_n3r_over_the_permittivity_along_the_field_pm_per_V": null}, "structure": {"cell": {"a": 4.289, "c": 52.38}, "sites": [["Cd", "3a", 0, 0, 0], ["Ga", "3a", 0, 0, 0.1961], ["Ga", "3a", 0, 0, 0.3946], ["Ga", "3a", 0, 0, 0.5969], ["Ga", "3a", 0, 0, 0.7952], ["Sb", "3a", 0, 0, 0.1455], ["Sb", "3a", 0, 0, 0.5463], ["Sb", "3a", 0, 0, 0.7446], ["Sb", "3a", 0, 0, 0.9471], ["S", "3a", 0, 0, 0.3504]], "relaxed_in": "r²SCAN+rVV10", "starting_structure": "a calculated one, made by putting other elements into a structure from the Materials Project or the Crystallography Open Database and relaxing it with the learned potential PET-OMat"}, "ground_state": {"method": "r²SCAN+rVV10", "program": "dft", "energy_above_hull_meV_per_atom": 8, "magnetic_order": "none"}, "notes_on_the_results": {"notes": ["This run failed a check, so its figures are only in these notes, as calculated, and aren't given as values. In r²SCAN+rVV10 the least direct gap is only 0.41 eV, under our limit of 0.7 eV, below which a response of third order depends strongly on the gap, and may not be converged.", "The electrons' response keeps r²SCAN's own gap, which is about 0.4 eV on its k-mesh, though a mesh can miss the band edges. The cell is clamped, as above its acoustic resonances, so the part that a piezoelectric strain adds is left out.", "r in pm/V, with its electrons' and its ions' parts in brackets, and x along a and z along c: r₃₃ = +4.42 (+6.32, −1.90), r₂₂ = −3.47 (−4.48, +1.01), r₁₃ = −1.08 (−0.96, −0.12), r₅₁ = −0.73 (−1.09, +0.36), and symmetry gives the rest.", "The largest coefficient for any polarisation of the light and direction of the field is 4.42 pm/V, for light polarised along c and a field along c. The clamped permittivity along that field is 14.3.", "Of that coefficient, taken as positive, the electrons give +6.32 pm/V and the ions −1.90. The ions' largest parts come from the vibrations at 178 cm⁻¹ (−0.51 pm/V, with its kinetic energy 45% on Sb, 25% on Cd and 24% on Ga), 226 cm⁻¹ (−0.34 pm/V, with 64% on Ga and 35% on Sb) and 139 cm⁻¹ (−0.29 pm/V, with 58% on Sb, 20% on Ga and 20% on Cd).", "The electrons' refractive index n at low frequency is 3.637 for light polarised across c and 3.420 along it. A field E changes the refractive index n by −n³rE/2.", "The product n³r reaches 179 pm/V, for light polarised at θ = 83° from z and φ = −30° from x, and a field at θ = 74° from z and φ = −30° from x. There n is 3.633 and r is 3.73 pm/V, of which the electrons give +4.74 pm/V and the ions −1.00. The ions' largest parts come from the vibrations at 232 cm⁻¹ (−0.85 pm/V, with its kinetic energy 62% on Ga and 34% on Sb) and 228 cm⁻¹ (−0.27 pm/V, with 62% on Ga and 36% on Sb).", "The ratio of n³r to the clamped permittivity along the field reaches 12.4 pm/V, for about the same light and field as r.", "The remaining notes are on the crystal's structure and ground state.", "In r²SCAN+rVV10, a gap as narrow as this crystal's is often half the real one, or less."]}, "run_times": {"this_property": ["r²SCAN DFPT Raman tensors and χ⁽²⁾ with their ground state (10 atoms, 49 k-points, 1,323-point k-mesh for the density and further k-points of its own for the field's response): 49 min on 16 vCPUs (AMD EPYC).", "r²SCAN+rVV10 finite-difference Γ-point phonons with their ground state (10 atoms, 169 k-points): 2.3 min on 16 vCPUs (AMD EPYC).", "r²SCAN DFPT permittivity and Born charges with their ground state (10 atoms, 169 k-points, 800-point k-mesh for the density and further k-points of its own for the field's response): 6.0 min on 16 vCPUs (AMD EPYC).", "Together these used 15 vCPU-hours."]}}